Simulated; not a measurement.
{"formula": "Y6IrO12", "space_group": "R-3", "property": "altermagnetism and spin splitting", "method": {"name": "r²SCAN", "program": "dft", "known_error": "Its classing of a given order agreed with a second analysis for all 137 antiferromagnets in our tests, so it is as sure as the calculated order and structure."}, "notes": ["These values belong to the calculated collinear order, which may well not be the real one, and another order would have others.", "The values leave out spin–orbit coupling.", "The remaining notes are on the crystal's structure and ground state.", "With spin–orbit coupling a gap in r²SCAN is usually too narrow, so it needn't be nearer the real one than the gap without.", "The magnetic orders were compared without spin–orbit coupling, which is strong on Ir, and can change which is lowest.", "r²SCAN can choose the wrong magnetic order, or give one to a crystal that really has none."], "caution": "The crystal's structure or ground state is in some doubt; see the notes after the results.", "values": {"is_altermagnet": false, "largest_spin_moment_within_a_sphere_μB": 1.22}, "structure": {"cell": {"a": 9.756, "c": 9.324}, "sites": [["Y", "18f", 0.0427, 0.2547, 0.6443], ["Ir", "3a", 0, 0, 0], ["O", "18f", 0.0325, 0.2241, 0.401], ["O", "18f", 0.0413, 0.1859, 0.8892]], "relaxed_in": "r²SCAN", "starting_structure": "a calculated one from the Alexandria database"}, "ground_state": {"method": "r²SCAN", "program": "dft", "energy_above_hull_meV_per_atom": 0, "magnetic_order": "antiferromagnetic"}, "notes_on_the_results": {"notes": ["In the calculated order, spins are opposed in 1/3 of the Ir–Ir pairs at 6.43 Å and in 2/3 at 8.39 Å. The real crystal's pattern can be another.", "It isn't an altermagnet, since a translation takes one spin's atoms to the other's, which makes the two spins' bands the same at every k-point. None of the orders that were searched is one.", "The remaining notes are on the crystal's structure and ground state.", "The ground state's band edges weren't searched for again with spin–orbit coupling, so its gap with that may be too wide.", "Without a U, the gap in r²SCAN of a compound with moments on an open d shell can be several times too narrow."]}}